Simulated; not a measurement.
{"formula": "La2Rh3Au4", "space_group": "Fmmm", "property": "dilute substitutional solute", "of": {"solute": "As"}, "method": {"name": "r²SCAN supercell, relaxed in a fixed cell and corrected for its strain", "program": "dft", "known_error": "In pure non-magnetic metals, plain r²SCAN missed 22 measured heats of solution by 0.13 eV on average and up to 0.5, 32 changes of volume by 0.6 Å³ and up to 3.8, with transition metals' the worst, and 18 bindings with a vacancy by 0.07 eV and up to 0.2, and all three heats at saturation were 0.3 to 0.7 eV too high; no compound was checked; no magnet was checked in this functional."}, "notes": ["One atom of As took the place of one of Au or Rh or La in a ferromagnetic supercell of 54 atoms that repeats every 9.3 Å, and the atoms were relaxed in the fixed cell. Each of four unlike sites was calculated.", "An element's sites are numbered in the order in which the structure lists them.", "The values leave out spin–orbit coupling.", "The remaining notes are on the crystal's structure and ground state.", "The magnetic orders were compared without spin–orbit coupling, which is strong on Rh, and can change which is lowest.", "r²SCAN can give a metal moments that are too large, or that the real one lacks, and can choose the wrong order."], "caution": "Some of these results are doubtful; see the notes after them.", "structure": {"cell": {"a": 5.435, "b": 9.311, "c": 13.928}, "sites": [["La", "8i", 0, 0, 0.3745], ["Rh", "4a", 0, 0, 0], ["Rh", "8e", 0.25, 0.25, 0], ["Au", "16m", 0, 0.1625, 0.1686]], "relaxed_in": "r²SCAN", "starting_structure": "a guess, made by putting other elements into another crystal's structure, and relaxing or resizing it with learned potentials"}, "values": {"heat_of_solution_from_its_element_eV": null, "heat_of_solution_at_saturation_eV": null, "change_of_volume_Å3_per_solute_atom": null}, "ground_state": {"method": "r²SCAN", "program": "dft", "energy_above_hull_meV_per_atom": 0, "magnetic_order": "ferromagnetic", "kind_of_order_is_decided_in_this_method": false}, "notes_on_the_results": {"notes": ["With the As on Rh2, a check fails. It changes the moments of atoms over 5.0 Å away by up to 0.4 μB, so the supercell has left the crystal's magnetic state. With the As on Rh1, a check fails. It changes the moments of atoms over 5.2 Å away by up to 0.3 μB, so the supercell has left the crystal's magnetic state. So the numbers below are only as calculated, and none counts as a value.", "Its heat of solution on Au is −1.05 eV, counted from black As (space group Cmce, not its usual form), so dissolving it gives off heat. That is for the growth of the host that favours the solute most, with a chemical potential, counted from the element at 0 K, of −0.35 eV for Au, in equilibrium with solid LaAu₃ from our own calculations and solid LaRh₂ from the Materials Project. The heat would be −1.01 eV on Rh2, −0.96 eV on Rh1 and 1.36 eV on La, in the growth that favours each. So those differences needn't be site preferences. The As prefers the site of Au to that of Rh2 by 0.04 eV where the host is grown poorest in Au or Rh or La. At saturation the heat on Au is 0.75 eV, with chemical potentials, counted from the elements at 0 K, of −1.73 eV for As and −0.28 eV for Au, in equilibrium with solid La₁₄Au₅₁ from the Materials Project, solid LaRh₃As₂ from Alexandria and solid LaRh₂As (structure by analogy). That heat depends on how stable solid LaRh₃As₂ and solid LaRh₂As really are, for which only a predicted structure was used. The higher the heat at saturation, the less dissolves.", "With the As on Au, relaxing moves the nearest atoms: 4 Au by 0.06 Å outwards on average; 3 Rh by between 0.04 Å inwards and 0.12 Å outwards; 4 La by between 0.18 Å inwards and 0.08 Å outwards. The As ends 0.56 Å off the site, and as nearest neighbours has 3 Rh at 2.40 Å. By the cell's stress and the host's bulk modulus, each atom of As would swell the crystal by 3.4 Å³, or 17% of a mean atom's volume. The As has next to no moment. It changes the crystal's net moment by −2.30 μB.", "On La the As would change the volume by −2.2 Å³, ends 1.02 Å off the site, and has 3 Rh at 2.42 to 2.57 Å and 2 Au at 2.64 Å.", "No site between the atoms was calculated. Each cell was relaxed again after the As had been pushed 0.3 Å off its place, so that no symmetry could hold it. That lowered the cell's energy by 0.61 eV for the lone As on La, and the results above are for that form. A lower form may still have been missed. Zero-point motion and the entropy of vibrations are left out.", "The remaining notes are on the crystal's structure and ground state.", "The magnetic order is undecided, since the lowest states are too close to rank with confidence."]}, "run_times": {"this_property": ["Choice of a supercell: 2 s on 16 vCPUs (Intel Xeon).", "r²SCAN single point, 7 runs (spin-polarised): from 77 s (9 atoms, 960 k-points) to 18 min (54 atoms, 160 k-points) on 16 vCPUs, summing to 48 min.", "r²SCAN single point (54 atoms, 160 k-points, spin-polarised): 10 min on 32 vCPUs (Intel Xeon).", "r²SCAN relaxation in a fixed cell, 13 runs (54 atoms, 3×3×3 k-mesh, spin-polarised): from 1.7 min (4 steps) to 14 min (11 steps) on 16 vCPUs (Intel Xeon), summing to 70 min.", "Together these used 37 vCPU-hours.", "Its runs, timed or not, include those on the perfect crystal, but not any shared ones behind its elements' energies and its competing phases."]}}